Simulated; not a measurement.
{"formula": "Y4SeS2", "space_group": "R-3m", "property": "relaxed structure and formation energy", "method": {"name": "r²SCAN", "program": "dft", "known_error": "On layered and molecular crystals in our tests, it missed measured formation enthalpies by 0.09 eV per atom on average, and without dispersion forces made volumes 4% too large. Its competing phases and elements may have used any of our builds. Put on one zero, their energies agreed within 0.13 meV per atom in nine of ten, but about one magnetic run in fifty ended in another state."}, "notes": ["A learned potential took the relaxation's first steps, and DFT finished it. No distortion of lower symmetry was looked for, except any that an order of spins or orbitals brings, so the crystal may be unstable against one.", "The hull is built from a list of measured and predicted phases of these elements, in the same method. Most of those were relaxed by a learned potential and then loosely by DFT, which in a few left the potential's cell as it was.", "In our tests the cohesive energies of 22 transition metals missed by 0.4 eV per atom on average, and a compound carries its elements' errors in proportion.", "The states at the Fermi level are averaged over about 0.1 eV.", "A label such as Y1 counts that element's sites, in the structure's order.", "The formation energy is relative to hcp Y (ferromagnetic in r²SCAN, unlike the real metal; the moments lower that metal by about 40 meV per Y atom), trigonal Se and orthorhombic S₈.", "Our list of phases has no other structure of this formula, so none was compared."], "values": {"formation_energy_eV_per_atom": -1.881, "energy_above_hull_meV_per_atom": 0, "cohesive_energy_eV_per_atom": 5.44, "band_gap_eV": 0.0, "states_at_fermi_level_per_eV_per_atom": 0.41, "unenhanced_sommerfeld_coefficient_mJ_per_K2_per_mol_of_atoms": 0.96, "density_g_per_cm3": 4.89, "volume_Å3_per_atom": 24.22, "magnetic_order": "none", "dimensions_of_bonding": 2, "is_polar": false, "nearest_neighbours_Å": {"Y–S": 2.71, "Y–Se": 2.92}, "neighbours": {"Y1": "3 S at 2.76 Å [YS₃, with angles of 90°]", "Y2": "3 S at 2.71 Å and 3 Se at 2.92 Å [YS₃Se₃ octahedron, angles 84 to 92°]", "Se": "6 Y at 2.92 Å", "S": "6 Y (3 at 2.71 and 3 at 2.76 Å)"}, "shortest_distances_of_other_pairs_Å": {"Y–Y": 3.7}, "lowest_mixture_of_other_formulas": [{"formula": "Y2SeS", "space_group": "R-3m", "share_of_atoms": 0.571, "formation_energy_eV_per_atom": -2.153, "structure_is_from": "Alexandria"}, {"formula": "Y6S5", "space_group": "C2/m", "share_of_atoms": 0.314, "formation_energy_eV_per_atom": -2.068, "structure_is_from": "Alexandria"}, {"formula": "Y", "share_of_atoms": 0.114}], "energy_above_that_mixture_meV_per_atom": -1}, "structure": {"cell": {"a": 3.909, "c": 38.428}, "sites": [["Y", "6c", 0, 0, 0.1285], ["Y", "6c", 0, 0, 0.2853], ["Se", "3a", 0, 0, 0], ["S", "6c", 0, 0, 0.4204]], "relaxed_in": "r²SCAN", "before_relaxation": {"source": "a calculated one from the Alexandria database", "space_group": "R-3m", "cell": {"a": 3.908, "c": 38.597}, "sites": [["Y", "6c", 0, 0, 0.1287], ["Y", "6c", 0, 0, 0.2852], ["Se", "3a", 0, 0, 0], ["S", "6c", 0, 0, 0.4209]]}}, "notes_on_the_results": {"notes": ["Through its 3 S, Y1 shares edges with 3 Y, and corners with 9 Y (Y–S–Y 90 to 178°). Through its 3 Se and 3 S, Y2 shares edges with 12 Y, and corners with 6 Y (Y–S/Se–Y 178 to 180°).", "The strongest bonds, judged by their lengths, form layers, and the shortest contact between those is Y–Y at 3.70 Å.", "The relaxed crystal is itself among the listed phases, one from Alexandria.", "Weak moments appear on a coarse mesh of k-points, but the finest leaves only a net 0.17 μB in its cell of 7 atoms, which counts as a trace."]}, "run_times": {"relaxation_and_ground_state": ["The learned potential PET-MAD, first guess at the structure, which DFT may not use (7 atoms): 13 s on 4 vCPUs (AMD EPYC).", "r²SCAN single point, 7 runs: from 6 s (7 atoms, 196 k-points, light settings) to 23 s (7 atoms, 196 k-points, spin-polarised, light settings) on 4 vCPUs (AMD EPYC), summing to 91 s.", "r²SCAN single point, 3 runs (spin-polarised): from 11 s (7 atoms, 675 k-points) to 18 s (14 atoms, 98 k-points, light settings) on 16 vCPUs (AMD EPYC), summing to 47 s.", "r²SCAN relaxation (7 atoms, 256 k-points, spin-polarised, 4 steps): 11 s on 16 vCPUs (AMD EPYC).", "r²SCAN single point with band energies (7 atoms, 256 k-points, bands at 140 k-points): 16 s on 4 vCPUs (AMD EPYC).", "Together these used 23 vCPU-minutes."]}}